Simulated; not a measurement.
{"subject": "Diffusion of one Mo adatom on bare NiAl(110)", "series": ["Adatoms on bare NiAl(110), in which the adatom changes", "Mo adatoms on bare faces of compounds and semiconductors, in which the substrate changes"], "substrate": "The cell has Al₃₂Ni₃₂ and one adatom, in 11.43 × 9.90 Å at 125°, and is 21.6 Å high. The slab was cut from the bulk crystal, with 4 atomic layers. The lowest 2 are held at the bulk's places. Its lattice constants are r²SCAN+rVV10's. The clean slab was relaxed in each semilocal method, also from one random shake, which found nothing lower by over 0.02 eV.", "method": {"r²SCAN+rVV10": "Plane-wave PAW in the DFT code, with a cutoff of 510 eV (the middle of a smooth one), 3 × 3 k-points centred on Γ, Gaussian smearing of 0.15 eV extrapolated to zero, and a dipole correction. Spin is collinear, with a free moment. Each site and saddle is converged to 0.03 eV/Å on DFT's own forces, and each saddle's DFT curvature along its path is negative or nearly zero, unless a doubt says otherwise. Forces had an SCF tolerance of 1e-6 eV an atom, which is looser than the default. Each energy had the default, and the program's search for lower electronic states.", "rev-vdW-DF2": "Converged in the same way in the same cell, with a cutoff of 420 eV. Its points began at r²SCAN+rVV10's, and it had no search of its own for other sites or paths.", "RPBE": "Converged in the same way in the same cell, with a cutoff of 420 eV. Its points began at r²SCAN+rVV10's, and it had no search of its own for other sites or paths.", "search": "The learned potential PET-OMat-S v1.0.0, corrected to this case's 16 r²SCAN+rVV10 points, proposed the structures. From 5 unlike places it found 3 sites and traced 5 paths between sites. Exchange with the surface's atoms isn't covered. Every energy here is DFT's, but which sites a saddle joins, and the stability of each point in other directions, rest on that corrected potential.", "left_out": "The energies have no zero-point or thermal part, and no spin–orbit coupling. The cell is neutral, and the surface has no defects but those named."}, "known_errors": ["Against 87 measured barriers on flat faces, mostly of metals, r²SCAN+rVV10's median error is 26% (0.08 eV), more often too high than too low, which misses our mark of 20%. Between cases that share an adatom or a substrate and differ by over 0.1 eV, it has the right order in 169 of 186 pairs, with a mean error of 47% of the mean difference. The measurements have errors too, and those of different laboratories sometimes differ severalfold. Only 9 of them aren't on metals (Ge(001), Si(001), TiO2(110), graphene), and there the median error is 31% (0.09 eV), or 26% in PBEsol.", "Against 26 measured adsorption energies of metal atoms, nearly all on metals, r²SCAN+rVV10's median error is 26% (0.53 eV; always guessing the measured median gives 15%), and it binds too strongly in 21. That misses our mark of 10%.", "A harder search from other starts, begun on another potential, was made for 19 random cases of this sort (4 slower ones, on the less symmetric faces above all, had not ended, and may do worse). It changed 1 of 18 barriers by over 0.03 eV (+0.12 eV), and 3 more had a value in only one of the searches. Rearranged structures are only met by chance, and it met one over 0.1 eV below the usual search's lowest in 4 of those cases. In one its lowest site was 0.1 eV (3%) lower.", "Thicker or wider slabs of this sort weren't tried with an adatom."], "meanings": "An adsorption energy is from the clean slab and the free atom, and is negative where the atom binds. A barrier for hopping is the highest saddle on the lowest route that was found from the adatom's lowest site to a copy of it, less that site's energy. A structure counts as rearranged, and not as a site, if an atom of the slab has left its place, or if the adatom lies over 2 Å below where it would touch the slab from above (by covalent radii).", "energies_eV": {"barrier for hopping, in the easiest direction": {"r²SCAN+rVV10": 0.308, "rev-vdW-DF2": 0.776, "RPBE": 0.422}, "barrier for hopping, in any other direction": {"r²SCAN+rVV10": 0.389, "rev-vdW-DF2": 0.822, "RPBE": 0.443}, "adsorption energy": {"r²SCAN+rVV10": -2.831, "rev-vdW-DF2": -3.528, "RPBE": -2.529}}, "agreement_between_methods": ["The barrier for hopping spans 0.468 eV among these 3 methods, or 93% of their mean size.", "The adsorption energy spans 0.999 eV among these 3 methods, or 34% of their mean size.", "They agree on the sign of each energy that more than one of them gives."], "rates_per_second": {"about": "At 25, 100, 250 and 400 °C, for crossing one copy of that saddle from the site that its barrier counts from, by transition-state theory with no tunnelling or recrossing. Every method takes r²SCAN+rVV10's prefactors, which treat the adatom alone, on a held slab, as a quantum harmonic oscillator. The prefactors haven't been checked against measurements, and an error of 0.1 eV in a barrier changes a rate 49-fold at 25 °C and 5.6-fold at 400 °C.", "hopping, in the easiest direction": {"prefactor": "2.3e12, 2.3e12, 2.3e12, 2.3e12 (from vibrations of 2.2, 2.3 and 4.0 THz at the site, and 2.0 and 4.3 THz across the saddle)", "r²SCAN+rVV10": "1.5e7, 1.6e8, 2.5e9, 1.2e10", "rev-vdW-DF2": "1.8e-1, 7.7e1, 7.8e4, 3.6e6", "RPBE": "1.7e5, 4.7e6, 2.0e8, 1.6e9", "fastest_over_slowest": "8.1e7, 2.1e6, 3.2e4, 3.2e3"}, "hopping, in any other direction": {"prefactor": "1.6e12, 1.6e12, 1.6e12, 1.6e12 (from vibrations of 2.2, 2.3 and 4.0 THz at the site, and 3.0 and 4.2 THz across the saddle)", "r²SCAN+rVV10": "4.3e5, 9.0e6, 2.9e8, 2.0e9", "rev-vdW-DF2": "2.1e-2, 1.3e1, 2.0e4, 1.1e6", "RPBE": "5.3e4, 1.7e6, 8.7e7, 7.8e8", "fastest_over_slowest": "2.1e7, 7.0e5, 1.5e4, 1.7e3"}}, "routes_in_r²SCAN+rVV10": {"barrier for hopping, in the easiest direction": "The route runs along [001]. On the corrected potential the route has 2 moves, of 1.7 and 1.7 Å, and advances by (2.9, 0.0) Å.", "barrier for hopping, in any other direction": "The route runs across [001]. On the corrected potential the route has 3 moves, of 1.7, 2.4 and 1.7 Å, and advances by (0.0, 4.0) Å."}, "sites_and_saddles_in_r²SCAN+rVV10": {"lowest site": {"nearest_neighbours_A": "2 Ni at 2.53, 2 Al at 2.80", "height_over_the_clean_slab's_outermost_atom_A": 1.89, "most_displaced_atom_of_the_slab": "Ni, by 0.06 Å", "adatom's_Bader_charge_e": 0.1, "adatom's_Hirshfeld_moment_muB": 3.79, "cell's_moment_muB": 4.36, "change_in_the_work_function_eV": -0.85, "atoms_around_the_adatom_A": "Mo 0.00 0.00 0.00; Ni 1.48 0.00 -2.06; Ni -1.48 0.00 -2.06; Al 0.00 2.06 -1.90; Al 0.00 -2.06 -1.90; Al 0.00 0.00 -3.98; Al 2.86 2.02 -1.89; Al -2.86 2.02 -1.89; Al 2.86 -2.02 -1.89; Al -2.86 -2.02 -1.89"}, "saddle of the hop in the easiest direction": {"energy_over_the_lowest_site_eV": 0.308, "nearest_neighbours_A": "1 Ni at 2.40, 1 Al at 2.72", "height_over_the_clean_slab's_outermost_atom_A": 1.98, "most_displaced_atom_of_the_slab": "Ni, by 0.11 Å", "adatom's_Bader_charge_e": 0.09, "adatom's_Hirshfeld_moment_muB": 4.03, "cell's_moment_muB": 4.36, "change_in_the_work_function_eV": -0.85, "adatom's_rough_share_of_the_motion_along_the_path": 0.92, "atoms_around_the_adatom_A": "Mo 0.00 0.00 0.00; Ni -0.30 0.79 -2.25; Al 1.17 -1.37 -2.03; Al -1.71 -1.32 -1.96; Ni 2.53 0.70 -2.13; Al 1.14 2.75 -1.97; Al -1.72 2.75 -1.99; Ni -3.14 0.71 -2.16; Ni -0.30 -3.34 -2.15"}, "saddle of the hop in another direction": {"energy_over_the_lowest_site_eV": 0.389, "nearest_neighbours_A": "2 Al at 2.60, 1 Ni at 2.78, 1 Ni at 2.85", "height_over_the_clean_slab's_outermost_atom_A": 1.95, "most_displaced_atom_of_the_slab": "Al, by 0.18 Å", "adatom's_Bader_charge_e": -0.15, "adatom's_Hirshfeld_moment_muB": 3.92, "cell's_moment_muB": 4.62, "change_in_the_work_function_eV": -0.86, "adatom's_rough_share_of_the_motion_along_the_path": 0.94, "atoms_around_the_adatom_A": "Mo 0.00 0.00 0.00; Al 1.55 -0.06 -2.08; Al -1.55 -0.06 -2.08; Ni 0.00 1.89 -2.03; Ni 0.00 -2.00 -2.03; Ni 0.00 -0.06 -4.08; Ni 2.91 1.98 -2.13; Ni -2.92 1.98 -2.13; Ni 2.92 -2.10 -2.14; Ni -2.92 -2.10 -2.14"}}, "clean_surface": {"work_function_eV": {"r²SCAN+rVV10": 4.87, "rev-vdW-DF2": 4.87, "RPBE": 4.61}, "top_layer's_d_band_centre_from_the_Fermi_level_eV": {"r²SCAN+rVV10": {"Ni": -1.64}}}, "free_atom": {"moment_muB": {"r²SCAN+rVV10": 6.0, "rev-vdW-DF2": 6.0, "RPBE": 6.0}}, "notes_on_the_results": {"doubts": ["The methods give the adatom unlike spins at its lowest site, with 3.8 μB in r²SCAN+rVV10, 0.0 μB in rev-vdW-DF2 and 0.0 μB in RPBE."]}, "run_times": ["r²SCAN+rVV10 relaxation of a clean slab (64 atoms): 407 s on 16 vCPUs (AMD EPYC).", "search for sites and paths on the learned potential PET-OMat-S v1.0.0 (65 atoms): 114 s on 8 vCPUs (AMD EPYC).", "r²SCAN+rVV10 single points that steer the search in the DFT code, 4 runs (65 atoms): 138 to 222 s each on 16 vCPUs (AMD EPYC).", "search for sites and paths on the learned potential PET-OMat-S v1.0.0, corrected to the DFT points so far, 4 runs (65 atoms): 175 to 277 s each on 8 vCPUs (AMD EPYC, Intel Xeon).", "r²SCAN+rVV10 points that settle a minimum, and its search for lower states, in the DFT code, 2 runs (65 atoms): 349 to 471 s each on 16 vCPUs (AMD EPYC).", "r²SCAN+rVV10 points that settle a saddle, and its search for lower states, in the DFT code, 2 runs (65 atoms): 569 to 700 s each on 16 vCPUs (AMD EPYC).", "r²SCAN+rVV10 single point of a clean slab, with the search for lower states, in the DFT code (64 atoms): 502 s on 16 vCPUs (AMD EPYC).", "r²SCAN+rVV10 states of a free atom in the DFT code (1 atoms): 32 s on 8 vCPUs (AMD EPYC).", "r²SCAN+rVV10 single points for the adatom's vibrations in the DFT code, 3 runs (65 atoms): 372 to 494 s each on 16 vCPUs (AMD EPYC).", "rev-vdW-DF2 relaxation of a clean slab, 2 runs (64 atoms): 36 to 160 s each on 16 vCPUs (AMD EPYC).", "rev-vdW-DF2 single point of a clean slab, with the search for lower states, in the DFT code (64 atoms): 246 s on 16 vCPUs (Intel Xeon).", "rev-vdW-DF2 states of a free atom in the DFT code (1 atoms): 18 s on 8 vCPUs (AMD EPYC).", "rev-vdW-DF2 points that settle a minimum, and its search for lower states, in the DFT code (65 atoms): 1,085 s on 16 vCPUs (Intel Xeon).", "rev-vdW-DF2 points that settle a saddle, and its search for lower states, in the DFT code, 2 runs (65 atoms): 318 to 402 s each on 16 vCPUs (Intel Xeon).", "RPBE relaxation of a clean slab, 2 runs (64 atoms): 27 to 177 s each on 16 vCPUs (AMD EPYC).", "RPBE single point of a clean slab, with the search for lower states, in the DFT code (64 atoms): 148 s on 16 vCPUs (AMD EPYC).", "RPBE states of a free atom in the DFT code (1 atoms): 9 s on 8 vCPUs (AMD EPYC).", "RPBE points that settle a minimum, and its search for lower states, in the DFT code (65 atoms): 476 s on 16 vCPUs (AMD EPYC).", "RPBE points that settle a saddle, and its search for lower states, in the DFT code, 2 runs (65 atoms): 171 to 436 s each on 16 vCPUs (AMD EPYC)."]}